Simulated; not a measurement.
{"material": "LaH₂ on 3C-SiC(110)", "family": "contacts to silicon carbide", "design": {"semiconductor": "3C-SiC", "face": "(110)", "contact": "LaH2"}, "name": "LaH₂ on 3C-SiC(110)", "semiconductor": "3C-SiC", "semiconductor_face": "(110)", "contact": "LaH2", "contact_structure": "relaxed from COD 1538926", "contact_space_group": "Fm-3m", "spin": "none, so any magnetic order is left out", "terminating_element": null, "segregated_element": null, "method": "Periodic cells of alternating semiconductor and contact, each with two interfaces and its own orientation of the contact, which takes the strain. The learned potential PET-MAD chose each cell's endings and arrangement. Our DFT code then relaxed all but the semiconductor's middle in r²SCAN (PAW, 480 eV). A barrier joins r²SCAN's Fermi level to the bulk's HSE06 band edges through the electrostatic potential in that middle, with spin–orbit coupling in the valence edge. It and the interface energy are means of the cell's two interfaces. The interface energy is against the bulk semiconductor and the strained contact, whose strain energy is the learned potential's, at the chemical potentials given, which are in the middle of any range that is left free, and against the pure element for any added atoms. That with no reservoir has each cell at the potentials that favour it least, of those that the two crystals allow. A relaxation has settled once its forces are under 0.12 eV/Å and the next step promises under 0.03 eV, or once they are under 0.35 eV/Å and two steps have gained under 0.03 eV.", "check_against_measurements": {"summary": "This method failed its comparison with measurements on such contacts. Against 8 published barriers of cleanly laid or reacted contacts on bare 6H-SiC, it was 0.39 eV off (root mean square), and 0.18 eV too high on average. Seven more, on oxygen-covered 3C-SiC, were 0.71 eV too low. Over all 15, the difference between two contacts was 0.51 eV off, which is worse than the 0.41 eV of predicting none, and had the right sign in only 12 of 23 pairs that differ by 0.2 eV or more. Most compounds, and interface energies, are unchecked. The calculated gaps are 0.11 to 0.14 eV under the measured ones in Hara's thesis (Kyoto University). So these values are this method's, and aren't known to be a real contact's.", "properties": {}}, "notes": ["with one cell, the barrier is that of the arrangement found, and another search could give a different one", "every interface is clean and at 0 K; the search lets the outer 3 to 4 Å of each crystal mix, which for a reactive metal can take up most or all of the contact, as that may be only 11 Å thick", "the search is short and can miss the lowest arrangement, and the barriers have no image lowering or band bending", "the k-mesh is shifted to leave out the zone's centre, so states at a band's very edge aren't sampled; a negative barrier means that the Fermi level lies in the band, and its size is rough", "VASP supplied the band edges' small steps from the k-mesh to the true extrema, and the spin–orbit shift"], "caution": "Some of these results are doubtful; see the notes after them.", "electron_barrier_eV": 0.04, "hole_barrier_eV": 2.18, "hse06_band_gap_eV": 2.22, "interface_energy_J_per_m2": 1.5, "interface_energy_with_no_reservoir_J_per_m2": 2.61, "values_are": "means over the cells", "cells_without_a_result": 0, "barrier_standard_error_eV": 0.45, "barrier_standard_error_is": "from the difference between a cell's two interfaces", "chemical_potentials_against_the_elements_eV": {"Si": -0.36, "C": -0.36, "La": -1.11, "H": -0.56}, "cells": [{"contact_face": "(110)", "contact_strains_percent": [-5.9, -5.9], "area_angstrom2": 40.2, "formula": "C45H30La10Si45", "electron_barrier_eV": 0.04, "hole_barrier_eV": 2.18, "interface_energy_J_per_m2": 1.5, "rough_electron_barriers_at_the_semiconductors_upper_and_lower_faces_from_the_field_in_its_middle_eV": [-0.4, 0.49], "k_mesh": [6, 4, 1], "largest_force_eV_per_angstrom": 0.087, "relaxation_settled": true, "thickest_mixed_layer_angstrom": 0.0, "contact_atoms": 40, "contact_atoms_over_3.6_angstrom_from_the_semiconductors": 19, "structure_from_the_learned_potential": {"lattice_angstrom": [[3.079, 4.354, 0.0], [-6.157, 4.354, 0.0], [0.044, -2.275, 35.537]], "species": ["H", "H", "H", "H", "H", "La", "La", "H", "H", "H", "H", "Si", "C", "C", "C", "Si", "Si", "Si", "C", "C", "C", "Si", "Si", "Si", "C", "Si", "C", "C", "Si", "C", "C", "C", "Si", "Si", "Si", "Si", "C", "Si", "C", "Si", "C", "Si", "C", "Si", "C", "Si", "C", "Si", "C", "Si", "C", "Si", "C", "Si", "C", "Si", "C", "Si", "C", "Si", "C", "Si", "C", "Si", "C", "Si", "C", "Si", "C", "Si", "C", "Si", "C", "Si", "C", "Si", "C", "Si", "C", "Si", "C", "Si", "C", "Si", "Si", "Si", "C", "C", "C", "Si", "Si", "C", "C", "C", "Si", "Si", "Si", "Si", "C", "C", "C", "H", "H", "H", "H", "H", "La", "La", "H", "H", "H", "H", "H", "H", "H", "H", "La", "La", "H", "H", "H", "H", "La", "La", "H", "H", "H", "H", "La", "La"], "cartesian_positions_angstrom": [[-3.957, 6.434, -14.733], [1.511, 4.442, -14.867], [-0.955, 4.359, -14.627], [-2.386, 2.373, -14.613], [-5.372, 4.41, -14.563], [-0.068, 2.213, -14.336], [-3.161, 4.446, -13.936], [-1.553, 5.774, -12.77], [-1.498, 1.313, -12.681], [-3.06, 8.234, -12.396], [0.007, 3.979, -12.364], [-4.593, 6.479, -11.609], [-3.082, 3.283, -11.588], [0.004, 3.244, -11.541], [-3.081, 7.602, -11.499], [-1.514, 6.603, -11.48], [-1.588, 2.239, -11.468], [-3.083, 4.351, -10.056], [-4.62, 5.441, -10.025], [-1.536, 5.434, -10.021], [-1.539, 1.088, -10.001], [-0.001, 0.008, -9.994], [0.005, 4.355, -9.994], [1.542, 2.173, -8.481], [-3.08, 3.275, -8.482], [-1.536, 6.532, -8.468], [0.001, 3.263, -8.473], [-3.078, 7.618, -8.47], [-1.546, 2.184, -8.457], [-4.619, 5.443, -6.936], [-1.538, 5.442, -6.933], [-1.539, 1.09, -6.928], [-3.08, 4.355, -6.934], [-0.0, -0.001, -6.926], [0.002, 4.354, -6.927], [-1.538, 6.531, -5.388], [-3.079, 3.267, -5.392], [-4.618, 6.53, -5.39], [-3.078, 7.618, -5.389], [-1.541, 2.178, -5.385], [-0.0, 3.265, -5.391], [-3.079, 4.354, -3.848], [-1.539, 5.442, -3.848], [-6.157, 4.354, -3.848], [-4.618, 5.442, -3.848], [0.0, 4.354, -3.848], [-1.539, 1.088, -3.848], [-1.539, 6.531, -2.309], [-3.079, 3.265, -2.309], [-4.618, 6.531, -2.309], [-3.079, 7.619, -2.309], [-1.539, 2.177, -2.309], [0.0, 3.265, -2.309], [-3.079, 4.354, -0.77], [-1.539, 5.442, -0.77], [-6.157, 4.354, -0.77], [-4.618, 5.442, -0.77], [0.0, 4.354, -0.77], [-1.539, 1.088, -0.77], [-1.539, 6.531, 0.77], [-3.079, 3.265, 0.77], [-4.618, 6.531, 0.77], [-3.079, 7.619, 0.77], [-1.539, 2.177, 0.77], [0.0, 3.265, 0.77], [-3.079, 4.354, 2.309], [-1.539, 5.442, 2.309], [-6.157, 4.354, 2.309], [-4.618, 5.442, 2.309], [0.0, 4.354, 2.309], [-1.539, 1.088, 2.309], [-1.539, 6.531, 3.848], [-3.079, 3.265, 3.848], [-4.618, 6.531, 3.848], [-3.079, 7.619, 3.848], [-1.539, 2.177, 3.848], [0.0, 3.265, 3.848], [-3.078, 4.354, 5.382], [-1.538, 5.441, 5.393], [-6.156, 4.348, 5.393], [-4.618, 5.44, 5.398], [-0.0, 4.351, 5.38], [-1.539, 1.082, 5.388], [-1.535, 2.172, 6.908], [-1.545, 6.535, 6.919], [1.541, 2.172, 6.932], [-0.001, 3.261, 6.928], [-3.075, 3.26, 6.932], [-3.081, 7.62, 6.951], [-3.08, 4.362, 8.444], [-0.006, 4.359, 8.441], [-1.539, 1.07, 8.459], [-1.54, 5.44, 8.474], [-4.618, 5.428, 8.494], [-3.074, 8.681, 8.526], [-1.524, 2.203, 9.894], [-1.596, 6.582, 9.951], [1.573, 2.228, 9.965], [0.002, 3.234, 9.964], [-3.073, 3.233, 10.008], [-3.087, 7.632, 10.09], [-3.041, 3.959, 10.837], [-0.016, 3.849, 10.87], [-1.471, 5.647, 11.161], [-1.579, 1.309, 11.164], [-4.676, 5.743, 11.243], [-0.012, 0.004, 12.574], [-0.021, 6.502, 12.863], [0.769, 4.323, 13.045], [-3.88, 4.325, 13.053], [-0.792, 2.138, 13.112], [-2.304, 6.609, 13.147], [0.717, 1.009, 14.793], [-2.383, 3.166, 14.915], [-0.724, 5.506, 14.908], [2.35, 3.336, 14.772], [-0.006, 3.248, 14.986], [-3.094, 5.428, 14.984], [0.714, 4.275, 17.054], [-2.361, 6.452, 17.038], [-3.818, 4.392, 17.042], [-0.74, 2.221, 17.048], [-3.087, 2.157, 17.026], [-0.009, -0.018, 16.915], [-2.331, 3.209, 19.102], [0.657, 0.929, 18.978], [2.404, 3.375, 18.969], [-0.744, 5.48, 19.162], [-3.129, 5.452, 19.113], [0.038, 3.214, 19.13]]}, "structure_relaxed_in_r2scan": {"lattice_angstrom": [[3.079, 4.354, 0.0], [-6.157, 4.354, 0.0], [0.026, -2.253, 35.692]], "species": ["H", "H", "H", "H", "H", "La", "La", "H", "H", "H", "H", "Si", "C", "C", "C", "Si", "Si", "Si", "C", "C", "C", "Si", "Si", "Si", "C", "Si", "C", "C", "Si", "C", "C", "C", "Si", "Si", "Si", "Si", "C", "Si", "C", "Si", "C", "Si", "C", "Si", "C", "Si", "C", "Si", "C", "Si", "C", "Si", "C", "Si", "C", "Si", "C", "Si", "C", "Si", "C", "Si", "C", "Si", "C", "Si", "C", "Si", "C", "Si", "C", "Si", "C", "Si", "C", "Si", "C", "Si", "C", "Si", "C", "Si", "C", "Si", "Si", "Si", "C", "C", "C", "Si", "Si", "C", "C", "C", "Si", "Si", "Si", "Si", "C", "C", "C", "H", "H", "H", "H", "H", "La", "La", "H", "H", "H", "H", "H", "H", "H", "H", "La", "La", "H", "H", "H", "H", "La", "La", "H", "H", "H", "H", "La", "La"], "cartesian_positions_angstrom": [[-3.886, 6.458, -14.702], [1.502, 4.408, -14.884], [-0.947, 4.351, -14.648], [-2.34, 2.376, -14.681], [-5.35, 4.398, -14.635], [-0.018, 2.211, -14.377], [-3.17, 4.418, -13.968], [-1.512, 5.775, -12.775], [-1.512, 1.305, -12.672], [-3.051, 8.192, -12.415], [-0.035, 3.984, -12.36], [-4.598, 6.459, -11.636], [-3.078, 3.28, -11.572], [0.001, 3.246, -11.538], [-3.076, 7.584, -11.502], [-1.507, 6.596, -11.484], [-1.584, 2.239, -11.471], [-3.088, 4.352, -10.052], [-4.626, 5.439, -10.016], [-1.537, 5.431, -10.013], [-1.532, 1.086, -9.997], [0.004, -0.001, -10.006], [0.008, 4.356, -10.003], [1.54, 2.172, -8.485], [-3.079, 3.274, -8.472], [-1.536, 6.533, -8.472], [0.001, 3.265, -8.47], [-3.08, 7.616, -8.465], [-1.544, 2.184, -8.461], [-4.619, 5.444, -6.929], [-1.539, 5.443, -6.93], [-1.539, 1.091, -6.924], [-3.08, 4.356, -6.935], [0.0, -0.0, -6.931], [0.001, 4.355, -6.93], [-1.539, 6.532, -5.392], [-3.079, 3.268, -5.387], [-4.618, 6.531, -5.393], [-3.079, 7.62, -5.386], [-1.54, 2.179, -5.389], [0.0, 3.266, -5.387], [-3.079, 4.354, -3.848], [-1.539, 5.442, -3.848], [-6.157, 4.354, -3.848], [-4.618, 5.442, -3.848], [0.0, 4.354, -3.848], [-1.539, 1.088, -3.848], [-1.539, 6.531, -2.309], [-3.079, 3.265, -2.309], [-4.618, 6.531, -2.309], [-3.079, 7.619, -2.309], [-1.539, 2.177, -2.309], [0.0, 3.265, -2.309], [-3.079, 4.354, -0.77], [-1.539, 5.442, -0.77], [-6.157, 4.354, -0.77], [-4.618, 5.442, -0.77], [0.0, 4.354, -0.77], [-1.539, 1.088, -0.77], [-1.539, 6.531, 0.77], [-3.079, 3.265, 0.77], [-4.618, 6.531, 0.77], [-3.079, 7.619, 0.77], [-1.539, 2.177, 0.77], [0.0, 3.265, 0.77], [-3.079, 4.354, 2.309], [-1.539, 5.442, 2.309], [-6.157, 4.354, 2.309], [-4.618, 5.442, 2.309], [0.0, 4.354, 2.309], [-1.539, 1.088, 2.309], [-1.539, 6.531, 3.848], [-3.079, 3.265, 3.848], [-4.618, 6.531, 3.848], [-3.079, 7.619, 3.848], [-1.539, 2.177, 3.848], [0.0, 3.265, 3.848], [-3.078, 4.351, 5.388], [-1.539, 5.442, 5.392], [-6.156, 4.348, 5.396], [-4.616, 5.44, 5.393], [0.0, 4.351, 5.384], [-1.539, 1.085, 5.387], [-1.535, 2.171, 6.916], [-1.544, 6.532, 6.927], [1.545, 2.171, 6.935], [0.002, 3.26, 6.929], [-3.076, 3.261, 6.936], [-3.078, 7.623, 6.946], [-3.078, 4.366, 8.459], [-0.002, 4.362, 8.453], [-1.538, 1.078, 8.463], [-1.535, 5.445, 8.478], [-4.618, 5.436, 8.49], [-3.071, 8.687, 8.532], [-1.53, 2.201, 9.927], [-1.589, 6.589, 9.974], [1.582, 2.231, 9.986], [0.003, 3.231, 9.961], [-3.074, 3.242, 10.0], [-3.081, 7.639, 10.072], [-3.054, 3.94, 10.855], [-0.026, 3.824, 10.884], [-1.492, 5.663, 11.177], [-1.585, 1.323, 11.177], [-4.625, 5.745, 11.252], [-0.018, -0.01, 12.678], [-0.038, 6.491, 13.084], [0.746, 4.283, 13.046], [-3.87, 4.333, 13.075], [-0.779, 2.14, 13.146], [-2.339, 6.579, 13.18], [0.694, 0.992, 14.846], [-2.395, 3.15, 15.078], [-0.725, 5.518, 15.078], [2.347, 3.341, 14.824], [-0.018, 3.248, 15.042], [-3.107, 5.426, 15.048], [0.705, 4.267, 17.14], [-2.369, 6.44, 17.111], [-3.815, 4.393, 17.118], [-0.74, 2.224, 17.13], [-3.095, 2.157, 17.165], [-0.011, -0.025, 16.992], [-2.353, 3.192, 19.251], [0.635, 0.902, 19.083], [2.419, 3.41, 19.085], [-0.738, 5.492, 19.304], [-3.15, 5.46, 19.202], [0.038, 3.206, 19.235]]}}], "notes_on_the_results": {"notes": ["at electron barriers under 0.02 eV the Fermi level is inside r²SCAN's own conduction band, whose electrons may hold the barrier up", "the search could add or remove atoms at the chemical potentials given, as if from a reservoir, and the interface energy includes what that gained; had the two crystals been their only source, with pure elements left over, the same cells would give 2.61 J/m², or less if those elements reacted in turn"]}, "run_times": ["structure search with the learned potential PET-MAD (130 atoms): 690 s on 16 vCPUs (AMD EPYC).", "r²SCAN relaxation in our DFT code (130 atoms): 277 s on 16 vCPUs (Intel Xeon).", "r²SCAN single point in our DFT code (130 atoms): 143 s on 16 vCPUs (AMD EPYC)."]}